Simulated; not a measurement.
{"formula": "Ba2AlSbS5", "space_group": "Pnma", "property": "relaxed structure and formation energy", "method": {"name": "r²SCAN+rVV10", "program": "dft", "known_error": "On compounds with a large volume per atom in our tests, it missed measured formation enthalpies by 0.06 eV per atom and volumes by 1.7% on average. Its competing phases and elements may have used any of our builds. Put on one zero, their energies agreed within 0.13 meV per atom in nine of ten, but about one magnetic run in fifty ended in another state."}, "notes": ["A learned potential took the relaxation's first steps, and DFT finished it. No distortion of lower symmetry was looked for, except any that an order of spins or orbitals brings, so the crystal may be unstable against one.", "The values with spin–orbit coupling rest on a further run, with no atom moved. All the others leave it out.", "The hull is built from a list of measured and predicted phases of these elements, in the same method. Most of those were relaxed by a learned potential and then loosely by DFT, which in a few left the potential's cell as it was.", "A label such as S1 counts that element's sites, in the structure's order.", "The formation energy is relative to bcc Ba, fcc Al, rhombohedral Sb and orthorhombic S₈.", "Our list of phases has no other structure of this formula, so none was compared.", "The gap in r²SCAN+rVV10 is typically 20 to 30% too narrow, by our tests."], "structure": {"cell": {"a": 12.155, "b": 8.886, "c": 8.959}, "sites": [["Ba", "8d", 0.1769, 0.0072, 0.12], ["Al", "4c", 0.4058, 0.25, 0.3255], ["Sb", "4c", 0.4772, 0.25, 0.975], ["S", "4c", 0.0063, 0.25, 0.9714], ["S", "4c", 0.228, 0.25, 0.3805], ["S", "4c", 0.2892, 0.25, 0.8805], ["S", "8d", 0.0545, 0.5525, 0.6744]], "relaxed_in": "r²SCAN+rVV10", "before_relaxation": {"source": "a calculated one from the Open Quantum Materials Database", "space_group": "Pnma", "cell": {"a": 12.284, "b": 8.935, "c": 9.099}, "sites": [["Ba", "8d", 0.1765, 0.0069, 0.1212], ["Al", "4c", 0.4057, 0.25, 0.3242], ["Sb", "4c", 0.4774, 0.25, 0.9772], ["S", "4c", 0.0062, 0.25, 0.9752], ["S", "4c", 0.2291, 0.25, 0.3804], ["S", "4c", 0.2905, 0.25, 0.8812], ["S", "8d", 0.0549, 0.5519, 0.674]]}}, "values": {"formation_energy_eV_per_atom": -1.656, "energy_above_hull_meV_per_atom": 0, "cohesive_energy_eV_per_atom": 4.59, "band_gap_eV": 2.78, "gap_is_direct": false, "least_direct_gap_eV": 2.98, "density_g_per_cm3": 4.01, "volume_Å3_per_atom": 26.88, "magnetic_order": "none", "formation_energy_with_spin_orbit_eV_per_atom": -1.654, "band_gap_with_spin_orbit_eV": 2.75, "least_direct_gap_with_spin_orbit_eV": 2.91, "dimensions_of_bonding": 3, "is_polar": false, "nearest_neighbours_Å": {"Al–S": 2.19, "Sb–S": 2.44, "Ba–S": 3.24}, "neighbours": {"Ba": "8 S at 3.24 to 3.39 Å", "Al": "4 S (1 at 2.19, 1 at 2.22 and 2 at 2.27 Å) [AlS₄ tetrahedron, angles 101 to 112°]", "Sb": "6 S (3 at 2.44 to 2.53 and 3 at 3.15 to 3.31 Å) and 1 Al at 3.26 Å", "S1": "1 Al at 2.19 Å and 4 Ba (2 at 3.27 and 2 at 3.29 Å)", "S2": "1 Al at 2.22 Å, 4 Ba (2 at 3.24 and 2 at 3.34 Å) and 1 Sb at 3.31 Å", "S3": "1 Sb at 2.44 Å and 4 Ba (2 at 3.29 and 2 at 3.34 Å)", "S4": "1 Al at 2.27 Å, 2 Sb at 2.53 and 3.15 Å and 2 Ba at 3.33 and 3.39 Å"}, "shortest_distances_of_other_pairs_Å": {"Ba–Al": 3.63}, "lowest_mixture_of_other_formulas": [{"formula": "Ba2Al2S5", "space_group": "C2/c", "share_of_atoms": 0.5, "formation_energy_eV_per_atom": -1.918, "structure_is_by_analogy": true}, {"formula": "Ba8Sb6S17", "space_group": "P2/c", "share_of_atoms": 0.344, "formation_energy_eV_per_atom": -1.506, "structure_is_from": "the Materials Project"}, {"formula": "BaSb2S4", "space_group": "P2_1/c", "share_of_atoms": 0.156, "formation_energy_eV_per_atom": -1.015, "structure_is_from": "the Materials Project"}], "energy_above_that_mixture_meV_per_atom": -21}, "measured": ["Measured: band gap 2.57 eV (powder, 295 K, diffuse reflectance)."], "notes_on_the_results": {"notes": ["Through its 8 S, Ba shares faces with 2 Ba, edges with 3 Ba, 3 Al and 4 Sb, and corners with 8 Ba. Through its 4 S, Al shares edges with 6 Ba and 1 Sb, and corners with 3 Sb. Through its 6 S, Sb shares edges with 8 Ba, 1 Al and 2 Sb, and corners with 3 Al.", "The relaxed crystal is itself among the listed phases, one from OQMD.", "No moments survive from a start with parallel spins.", "The band gap is indirect, from the zone-boundary point k = (0, 0.5, 0.5) to a point near k = (0, 0, 0.22). The least direct gap lies at a point near k = (0, 0, 0.22). Here k is in the reciprocal axes of the conventional cell."]}, "run_times": {"relaxation_and_ground_state": ["The learned potential PET-MAD, first guess at the structure, which DFT may not use (36 atoms): 22 s on 4 vCPUs (AMD EPYC).", "r²SCAN+rVV10 single point, 3 runs (36 atoms): from 16 s (8 k-points) to 42 s (18 k-points, spin-polarised) on 4 vCPUs, summing to 84 s.", "r²SCAN+rVV10 relaxation (36 atoms, 18 k-points, 6 steps): 38 s on 4 vCPUs (Intel Xeon 6975P-C).", "r²SCAN+rVV10 single point with band energies (36 atoms, 18 k-points, bands at 49 k-points): 41 s on 16 vCPUs (AMD EPYC).", "r²SCAN+rVV10 single point with band energies, 3 runs (36 atoms, 18 k-points): from 32 s (bands at 10 k-points) to 88 s (bands at 31 k-points) on 4 vCPUs (Intel Xeon), summing to 2.8 min.", "r²SCAN+rVV10+SOC single point with band energies (36 atoms, 8 k-points, bands at 15 k-points): 32 s on 16 vCPUs (AMD EPYC).", "Together these used 40 vCPU-minutes."]}}